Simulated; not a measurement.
{"formula": "CdGaSbS", "space_group": "R3m", "property": "point defect", "of": {"defect": "S on Sb's site"}, "method": {"name": "DD-RSH-CAM supercell at one k-point, with the atoms held where r²SCAN+rVV10 left them after a search in PBEsol, and corrected for its size", "program": "VASP 6.6.1, with our DFT code for the band gap and the permittivities, and pydefect 0.10.1 for the correction", "known_error": "This sort of defect wasn't checked systematically, but donors' levels deeper than 0.1 eV were 0.4 eV from measured ones on average, and anion vacancies' 0.2 eV."}, "notes": ["Charges from +1 to −1 were calculated, in a supercell of 48 atoms whose images lie 11.2 Å apart. There, at one mean-value k-point, away from Γ, VASP relaxed eleven defect structures with PBEsol, and then, with r²SCAN+rVV10, the best at each charge that the defect held. A relaxation stops, often at its first step in the second functional, once it is predicted to gain under 4 meV more in the first or 8 meV in the second, and that gain is counted. One that runs out of steps may have up to 50 meV left. The size correction (after Kumagai and Oba) uses a static permittivity of 11.7 to 12.4 by axis.", "Only the nearest neighbours are listed, so longer bonds may be left out.", "A shallow level's depth isn't the hybrid's own, since the model takes its mass and permittivity from the study in r²SCAN.", "The remaining notes are on the crystal's structure and ground state.", "Without spin–orbit coupling, a narrow gap in r²SCAN+rVV10 of a compound of Sb, Te, Hg or Tl can be too wide as well as too narrow.", "With spin–orbit coupling a gap in r²SCAN+rVV10 is usually too narrow, so it needn't be nearer the real one than the gap without."], "caution": "Some of these results are doubtful; see the notes after them.", "values": {"host_band_gap_eV": 1.01, "stable_charges": [1, 0], "transition_levels": [{"charges": "+1/0", "above_valence_band_eV": 1.0, "below_conduction_band_eV": 0.01, "kind": "shallow donor"}]}, "structure": {"cell": {"a": 4.239, "c": 20.65}, "sites": [["Cd", "3a", 0, 0, 0], ["Ga", "3a", 0, 0, 0.489], ["Sb", "3a", 0, 0, 0.8655], ["S", "3a", 0, 0, 0.3762]], "relaxed_in": "r²SCAN+rVV10", "starting_structure": "a calculated one, made by putting other elements into a structure from the Materials Project or the Crystallography Open Database and relaxing it with the learned potential PET-OMat"}, "ground_state": {"method": "r²SCAN+rVV10", "program": "our DFT code", "energy_above_hull_meV_per_atom": 14, "magnetic_order": "none"}, "repeats": [{"of": "the study of a defect in DD-RSH-CAM", "report": ["Our DFT code repeated one DD-RSH-CAM run for each charge that counts, on the structure that was picked from VASP's runs, with its own PAW files. Counting from the valence-band top, it has (+1/0) shallow, about 0.013 eV from the conduction-band bottom by a hydrogen-like model (shallow, about 0.013 eV from the conduction-band bottom by a hydrogen-like model). VASP's values are in brackets. Any hydrogen-like estimate comes from our DFT code's own mass. The gap, the step from the supercell's k-point to the true valence-band top and the permittivity weren't repeated. Our DFT code's orbitals weren't examined, so VASP's runs decide which states count. A shallow level is a hydrogen-like estimate, and the search for a deeper state wasn't repeated.", "VASP finds no acceptor level, and the states that our DFT code repeated give none.", "The repeat doesn't remove any doubt that the notes give."], "run_times": {"this_calculation": ["Our DFT code, DD-RSH-CAM single point, 2 runs (48 atoms, 1 k-point): 2.6 min and 8.4 min (charged cell) on 16 vCPUs.", "pydefect, finite-size charge corrections: 2 s on 4 vCPUs (AMD EPYC).", "Our DFT code, r²SCAN+rVV10 single point with band energies (4 atoms, 196 k-points, bands at 26 k-points): 11 s on 4 vCPUs (Intel Xeon).", "Together these used 2.9 vCPU-hours."]}}], "notes_on_the_results": {"notes": ["VASP then ran DD-RSH-CAM on two of the defect's structures and on the perfect cell, with the atoms held. Those are the states that were stable in r²SCAN or might become so, and the hybrid hasn't tested any other charge. The valence-band top is the perfect cell's highest level, moved by r²SCAN's step from its k-point to the true top, and the gap of 1.0 eV is DD-RSH-CAM's by our DFT code. These values leave out spin–orbit coupling, which narrows the ground state's gap by 0.20 eV. DD-RSH-CAM's share of exact exchange falls from 100% at short range to 11% at long range, which is the inverse of the crystal's electronic permittivity, and is half way between at 0.4 Å.", "As the Fermi level rises through the gap, the defect's charge goes from +1 to 0. (+1/0) is shallow: no deeper state of its electron was found, and a hydrogen-like model with a calculated band mass of 0.14 free-electron masses binds it by roughly 0.013 eV. No negative state was found to be stable in the gap.", "Counting from the valence-band top, the study from r²SCAN+rVV10's energies, in HSE06's gap of 0.9 eV, has (+1/0) shallow, about 0.013 eV from the conduction-band bottom by a hydrogen-like model.", "At a charge of +1, it has 3 Ga at 2.47 Å and 1 Cd at 2.76 Å, where Sb had 3 Ga at 2.60 Å and 1 Cd at 2.78 Å.", "In DD-RSH-CAM some of the charge is in a band at a charge of 0, so that state is left out.", "At a charge of −1 the extra electrons spread widely from each of the search's usual starting structures that settled in PBEsol, whose conduction band lies too low. So four distorted starting structures were relaxed again at a k-point where that band lies 0.45 eV higher. The lowest structure that kept those electrons localised was relaxed in r²SCAN+rVV10 at the usual k-point, and kept them there too.", "These further numbers aren't settled. A state at a charge of 0 isn't counted, since some of the charge is in a band. If it is counted, then by DD-RSH-CAM's own states, at +1 and 0, (+1/0) lies 0.50 eV inside the conduction band. The energy of so spread an electron depends on the cell. At its one k-point, the perfect crystal's lowest empty level lies 0.88 eV above the conduction-band bottom, and the electron gains up to 0.19 eV by exchange with itself."]}, "run_times": {"this_property": ["Our DFT code, r²SCAN DFPT permittivity and Born charges with their ground state (4 atoms, 392 k-points, further k-points of its own for the field's response): 37 s on 16 vCPUs (AMD EPYC).", "Our DFT code, RPA@r²SCAN dielectric matrix at one q-point with its ground state (4 atoms, 4 k-points, 961 empty bands, 150 eV screening cutoff): 4 s on 16 vCPUs (AMD EPYC).", "Our DFT code, DD-RSH-CAM single point (4 atoms, 196 k-points): 41 s on 16 vCPUs (AMD EPYC).", "Our DFT code, DD-RSH-CAM's screened stand-in single point with band energies (4 atoms, 196 k-points, bands at 1 k-point): 23 s on 16 vCPUs (AMD EPYC).", "Our DFT code, r²SCAN single point, 2 runs (4 atoms): 6 s (108 k-points) and 8 s (392 k-points) on 4 vCPUs (AMD EPYC).", "Our DFT code, r²SCAN single point with band energies, 4 runs (4 atoms): from 5 s (196 k-points, bands at 4 k-points) to 13 s (242 k-points, bands at 150 k-points) on 4 vCPUs (AMD EPYC), summing to 32 s.", "Our DFT code, HSE06 single point with band energies (4 atoms, 196 k-points, bands at 1 k-point): 36 s on 16 vCPUs (AMD EPYC).", "Our DFT code, r²SCAN DFPT Γ-point phonons, permittivity and Born charges with their ground state (4 atoms, 392 k-points, further k-points of its own for the field's response): 1.7 min on 4 vCPUs (AMD EPYC).", "pydefect, finite-size charge corrections, 12 runs: 1 to 2 s each on 4 vCPUs, summing to 20 s.", "Its runs, timed or not, include those on the perfect crystal, and the semilocal search for the defect's structures."]}}